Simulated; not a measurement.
{"formula": "Sr2InOsO6", "space_group": "P2_1/c", "property": "phonon spectrum", "method": {"name": "harmonic phonons by finite displacements in r²SCAN", "program": "The DFT code for the forces and phonopy 4.13 for the interpolation, with our own scripts for the force constants and sums", "known_error": "In our tests of r²SCAN on magnetic insulators, mostly with a U, the highest optical frequency at Γ, without any longitudinal shift, was typically 1% from the measured one and at worst 35% (17 crystals), and the entropy, which lacks the spins' part, up to 22% too low (4)."}, "notes": ["The force constants are from frozen waves at 8 distinct wavevectors, on a superlattice that is at least 11 Å across.", "Its magnetic state has less symmetry than its space group, as has any distortion that comes with it, which can split modes, and where it makes two kinds of one named point, the softer is listed.", "The LO–TO splitting is from Born charges and ε∞ found by perturbation theory with PBEsol+U, on the crystal as relaxed in PBEsol+U, with a U of 2.5 eV on Os, so the longitudinal modes and the highest frequency are less sure than the rest.", "The sums over the modes are given whether or not the crystal survives to each temperature, and leave out anharmonicity, thermal expansion and the spins' part.", "An instability between the calculated wavevectors could be missed, as could a weak one to a uniform strain.", "The Debye temperature is that of a Debye spectrum with the same mean frequency, and can lie far from the usual one, which rests on the sound waves.", "The dispersion's lines are in the reciprocal axes of the conventional cell, and run from Γ up to the wave that doubles the primitive cell. A point with * is interpolated, which is least sure for the lowest branches, and can make a real mode imaginary. At ζ = 0 the longitudinal modes have their shift for that direction. The moments make some equivalent directions unlike. Each line is only one of those, and its indices don't say which.", "Wavevectors q are in the reciprocal axes of the conventional cell.", "The values leave out spin–orbit coupling.", "The remaining notes are on the crystal's structure and ground state.", "With spin–orbit coupling a gap in r²SCAN is usually too narrow, so it needn't be nearer the real one than the gap without.", "The magnetic orders were compared without spin–orbit coupling, which is strong on Os, and can change which is lowest.", "r²SCAN can choose the wrong magnetic order, or give one to a crystal that really has none."], "caution": "The crystal's structure or ground state is in some doubt; see the notes after the results.", "structure": {"cell": {"a": 5.701, "b": 5.718, "c": 9.858, "beta": 125.16}, "sites": [["Sr", "4e", 0.2566, 0.0318, 0.7502], ["In", "2a", 0, 0, 0], ["Os", "2d", 0.5, 0, 0.5], ["O", "4e", 0.1914, 0.0145, 0.2614], ["O", "4e", 0.263, 0.7049, 0.0361], ["O", "4e", 0.3348, 0.226, 0.0376]], "relaxed_in": "r²SCAN", "starting_structure": "a calculated one from the Materials Project"}, "values": {"has_imaginary_modes": false, "highest_frequency_cm-1": 777, "optical_frequencies_at_gamma_cm-1": [89, 97, 106, 108, 112, 112, 119, 120, 130, 138, 138, 139, 141, 145, 149, 152, 162, 175, 190, 209, 210, 211, 213, 214, 224, 252, 254, 262, 270, 272, 279, 301, 302, 317, 330, 342, 344, 352, 357, 366, 378, 386, 393, 419, 419, 571, 574, 580, 581, 585, 585, 586, 591, 593, 715, 752, 777], "frequencies_at_zone_boundary_cm-1": {"q = (0, 0, 1/2)": [60, 60, 62, 62, 110, 110, 112, 113, 115, 116, 124, 124, 128, 129, 144, 144, 163, 164, 168, 168, 175, 175, 190, 190, 217, 217, 222, 222, 253, 253, 266, 266, 279, 279, 304, 304, 328, 329, 346, 346, 358, 359, 386, 386, 405, 405, 411, 411, 572, 572, 578, 578, 583, 583, 595, 595, 719, 719, 768, 768], "q = (1/2, 0, 0)": [70, 78, 81, 90, 92, 92, 103, 106, 110, 116, 117, 118, 144, 154, 154, 160, 162, 164, 172, 174, 175, 180, 188, 193, 201, 207, 219, 221, 243, 246, 276, 279, 282, 286, 311, 316, 323, 326, 334, 340, 358, 361, 370, 374, 421, 424, 426, 430, 502, 503, 510, 510, 621, 626, 631, 635, 737, 738, 763, 764], "q = (1/2, 1/2, 1/2)": [72, 72, 91, 92, 96, 96, 109, 110, 113, 113, 116, 116, 126, 126, 131, 132, 133, 133, 185, 185, 193, 193, 210, 210, 210, 210, 225, 226, 272, 272, 272, 272, 284, 285, 311, 311, 328, 328, 348, 348, 349, 350, 371, 371, 420, 421, 421, 421, 576, 576, 583, 584, 585, 586, 589, 589, 710, 711, 750, 753], "q = (0, 1/2, 1/2)": [74, 75, 84, 84, 94, 95, 97, 97, 114, 114, 118, 118, 155, 155, 161, 162, 169, 169, 174, 175, 183, 183, 198, 198, 203, 203, 216, 217, 254, 256, 270, 270, 277, 279, 318, 319, 337, 338, 340, 341, 367, 368, 371, 371, 406, 407, 412, 413, 505, 506, 510, 510, 629, 630, 633, 634, 738, 738, 759, 759], "q = (1/2, 0, 1/2)": [77, 77, 80, 80, 96, 96, 104, 104, 114, 114, 124, 125, 136, 136, 148, 148, 161, 161, 164, 164, 179, 180, 197, 197, 207, 207, 218, 218, 262, 262, 266, 266, 285, 285, 306, 308, 330, 331, 340, 342, 355, 356, 373, 373, 418, 419, 430, 430, 502, 502, 580, 581, 591, 591, 625, 625, 729, 729, 762, 762], "q = (0, 1/2, 0)": [81, 81, 85, 85, 95, 95, 100, 101, 110, 110, 126, 126, 130, 130, 154, 154, 159, 159, 178, 178, 186, 186, 201, 201, 206, 206, 226, 226, 255, 255, 266, 267, 294, 295, 302, 303, 326, 327, 360, 360, 368, 368, 375, 376, 385, 385, 421, 421, 510, 510, 581, 581, 586, 586, 632, 632, 728, 728, 759, 759], "q = (1/2, 1/2, 0)": [82, 82, 85, 85, 96, 96, 101, 101, 111, 111, 114, 115, 126, 126, 130, 130, 170, 170, 182, 182, 186, 187, 206, 206, 213, 213, 217, 217, 263, 263, 282, 283, 294, 294, 310, 310, 319, 319, 345, 345, 359, 360, 370, 370, 414, 414, 425, 425, 538, 539, 577, 578, 586, 586, 617, 617, 726, 727, 748, 748]}, "dispersion_cm-1": {"(ζ, 0, 0)": {"ζ = 0": [0, 0, 0, 89, 97, 107, 108, 112, 112, 119, 120, 130, 138, 139, 141, 143, 145, 152, 153, 162, 175, 190, 209, 211, 213, 214, 224, 237, 252, 254, 262, 270, 277, 279, 301, 303, 323, 330, 342, 345, 357, 366, 378, 386, 393, 417, 419, 419, 571, 574, 580, 581, 585, 585, 588, 593, 708, 715, 752, 777], "ζ = 1/4*": [41, 53, 86, 88, 97, 100, 105, 105, 114, 118, 122, 132, 133, 134, 139, 149, 154, 158, 164, 164, 172, 185, 193, 205, 211, 218, 220, 228, 253, 257, 259, 269, 284, 286, 302, 306, 322, 331, 339, 346, 354, 358, 376, 381, 407, 421, 423, 424, 526, 529, 545, 553, 610, 611, 615, 618, 723, 724, 758, 772], "ζ = 1/2": [70, 78, 81, 90, 92, 92, 103, 106, 110, 116, 117, 118, 144, 154, 154, 160, 162, 164, 172, 174, 175, 180, 188, 193, 201, 207, 219, 221, 243, 246, 276, 279, 282, 286, 311, 316, 323, 326, 334, 340, 358, 361, 370, 374, 421, 424, 426, 430, 502, 503, 510, 510, 621, 626, 631, 635, 737, 738, 763, 764]}, "(0, ζ, 0)": {"ζ = 0": [0, 0, 0, 89, 97, 106, 108, 112, 115, 119, 120, 131, 138, 139, 139, 141, 149, 152, 153, 162, 175, 195, 209, 210, 213, 214, 224, 235, 252, 255, 262, 270, 272, 279, 301, 317, 330, 342, 344, 352, 357, 363, 366, 380, 386, 393, 419, 426, 571, 580, 581, 585, 585, 586, 591, 593, 699, 715, 752, 777], "ζ = 1/4*": [45, 46, 74, 95, 95, 101, 102, 111, 114, 121, 124, 127, 132, 134, 134, 138, 158, 160, 165, 170, 175, 193, 203, 208, 212, 217, 218, 233, 254, 256, 263, 276, 277, 283, 302, 311, 327, 334, 350, 355, 365, 368, 376, 376, 382, 389, 420, 424, 533, 537, 575, 582, 586, 588, 621, 623, 709, 725, 750, 774], "ζ = 1/2": [81, 81, 85, 85, 95, 95, 100, 101, 110, 110, 126, 126, 130, 130, 154, 154, 159, 159, 178, 178, 186, 186, 201, 201, 206, 206, 226, 226, 255, 255, 266, 267, 294, 295, 302, 303, 326, 327, 360, 360, 368, 368, 375, 376, 385, 385, 421, 421, 510, 510, 581, 581, 586, 586, 632, 632, 728, 728, 759, 759]}, "(0, 0, ζ)": {"ζ = 0": [0, 0, 0, 89, 97, 106, 109, 112, 112, 119, 120, 130, 138, 139, 141, 145, 147, 151, 152, 162, 175, 190, 209, 211, 213, 214, 224, 238, 252, 254, 262, 272, 277, 279, 301, 303, 327, 330, 342, 350, 357, 366, 378, 386, 393, 402, 419, 419, 571, 574, 580, 581, 585, 585, 591, 593, 709, 715, 752, 777], "ζ = 1/4*": [31, 33, 61, 82, 85, 107, 111, 113, 113, 116, 126, 133, 134, 138, 143, 147, 153, 156, 156, 163, 172, 182, 198, 211, 213, 216, 224, 230, 252, 255, 263, 270, 278, 279, 303, 303, 327, 329, 343, 350, 355, 364, 380, 390, 393, 405, 415, 417, 571, 573, 578, 581, 583, 584, 594, 594, 713, 718, 757, 775], "ζ = 1/2": [60, 60, 62, 62, 110, 110, 112, 113, 115, 116, 124, 124, 128, 129, 144, 144, 163, 164, 168, 168, 175, 175, 190, 190, 217, 217, 222, 222, 253, 253, 266, 266, 279, 279, 304, 304, 328, 329, 346, 346, 358, 359, 386, 386, 405, 405, 411, 411, 572, 572, 578, 578, 583, 583, 595, 595, 719, 719, 768, 768]}}, "density_of_states": {"bin_width_cm-1": 40, "percent_of_modes": [0, 3, 14, 11, 10, 8, 7, 6, 9, 5, 6, 0, 1, 3, 4, 4, 0, 1, 4, 2]}, "mean_frequency_cm-1": 306, "mean_frequency_by_element_cm-1": {"Sr": 133, "In": 186, "Os": 197, "O": 401}, "debye_temperature_of_the_mean_frequency_K": 586, "widest_gap_cm-1": 72, "branch_groups": [{"branches": 34, "range_cm-1": [0, 295], "kinetic_energy_percent": {"Sr": 35, "O": 34, "In": 17, "Os": 14}}, {"branches": 14, "range_cm-1": [301, 430], "kinetic_energy_percent": {"O": 91}}, {"branches": 8, "range_cm-1": [502, 635], "kinetic_energy_percent": {"O": 97}}, {"branches": 2, "range_cm-1": [699, 738], "kinetic_energy_percent": {"O": 96}}, {"branches": 2, "range_cm-1": [748, 777], "kinetic_energy_percent": {"O": 99}}], "zero_point_energy_meV_per_atom": 56.8, "vibrational_free_energy_meV_per_atom": {"50 K": 57, "100 K": 55, "200 K": 43, "298 K": 23, "600 K": -76, "1000 K": -264}, "vibrational_entropy_J_per_K_mol_atoms": {"50 K": 1.7, "100 K": 6.4, "200 K": 15.7, "298 K": 23.2, "600 K": 38.7, "1000 K": 51.0}, "isochoric_heat_capacity_J_per_K_mol_atoms": {"50 K": 4.0, "100 K": 10.0, "200 K": 17.0, "298 K": 20.3, "600 K": 23.5, "1000 K": 24.4}, "isochoric_specific_heat_at_298_K_J_per_g_K": 0.352, "mean_on_site_force_constant_N_per_m": {"Sr": 110, "In": 276, "Os": 617, "O": 184}, "rms_displacement_along_one_axis_at_298_K_Å": {"Sr": 0.085, "In": 0.061, "Os": 0.053, "O": 0.09}, "rms_displacement_along_one_axis_at_0_K_Å": {"Sr": 0.041, "In": 0.031, "Os": 0.025, "O": 0.059}, "rms_displacement_by_axis_at_298_K_Å": {"Sr": {"a": 0.084, "b": 0.087, "c": 0.084}, "In": {"a": 0.061, "b": 0.06, "c": 0.062}, "Os": {"a": 0.052, "b": 0.053, "c": 0.053}, "O": {"a": 0.087, "b": 0.092, "c": 0.089}}}, "ground_state": {"method": "r²SCAN", "program": "dft", "energy_above_hull_meV_per_atom": 0, "magnetic_order": "antiferromagnetic"}, "notes_on_the_results": {"notes": ["The optical frequencies at Γ are without the shift of the longitudinal modes, which takes none above the highest.", "The zone's boundary is listed only where a wave doubles the cell. The softest mode there has 34% of its kinetic energy on Sr, 30% on Os, 21% on In and 15% on O, and moves the atoms mostly along a.", "The forces are those of its calculated antiferromagnetic order at 0 K.", "The remaining notes are on the crystal's structure and ground state.", "Learned potentials relaxed some other structures of this formula and put them higher, and DFT didn't calculate them, so one may still be lower.", "The ground state's band edges weren't searched for again with spin–orbit coupling, so its gap with that may be too wide.", "Without a U, the gap in r²SCAN of a compound with moments on an open d shell can be several times too narrow."]}, "run_times": {"this_property": ["r²SCAN single point, 289 runs (spin-polarised): from 40 s (40 atoms, 48 k-points) to 2.7 min (80 atoms, 24 k-points) on 16 vCPUs (AMD EPYC), summing to 7.7 h.", "PBEsol+U single point, 2 runs (40 atoms, spin-polarised): 17 s (16 k-points) and 40 s (90 k-points) on 16 vCPUs (AMD EPYC).", "PBEsol+U relaxation (40 atoms, 16 k-points, spin-polarised, 5 steps): 26 s on 16 vCPUs (AMD EPYC).", "PBEsol+U single point with band energies, 2 runs (40 atoms, 90 k-points, spin-polarised): 36 s (bands at 14 k-points) and 79 s (bands at 79 k-points) on 16 vCPUs (AMD EPYC).", "PBEsol+U DFPT permittivity and Born charges with their ground state (40 atoms, 48 k-points, further k-points of its own for the field's response, spin-polarised): 3.2 min on 16 vCPUs (AMD EPYC).", "phonopy, phonon spectrum and thermal properties from given force constants (20 atoms): 9 s on 4 vCPUs (AMD EPYC).", "phonopy, phonon density of states from given force constants (20 atoms): 4 s on 4 vCPUs (AMD EPYC).", "phonopy, phonon dispersion from given force constants (20 atoms): 2 s on 4 vCPUs (AMD EPYC).", "Together these used 125 vCPU-hours."]}}